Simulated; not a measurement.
{"formula": "Mo2O4(PO4)", "space_group": "P2_12_12_1", "property": "Bader charges", "method": {"name": "r²SCAN+U (U = 2.7 eV on Mo), with Bader's analysis of the density", "program": "our DFT code", "known_error": "In our tests on over 100 crystals, our DFT code's and VASP's mean charges of an element differed by 0.01 e in the median, and by about 0.3 e at most, in perchlorates, where our DFT code's match a calculation with all the electrons."}, "notes": ["Sites are numbered by element in the order of the structure's list, and are given only where an element's atoms differ by 0.05 e or more.", "A Bader charge is not an oxidation state: in a salt it's usually smaller, and in an alloy it also counts how the atoms share the space.", "Our own script averages the atoms' charges, and gives any maximum of the density on a bond between two like atoms of a non-metal or metalloid to those atoms.", "Electrons between the atoms, as in an electride, count as an atom's unless the density has a maximum there.", "The remaining notes are on the crystal's structure and ground state.", "r²SCAN+U can choose the wrong magnetic order, or give one to a crystal that really has none.", "A U can give moments to a compound with one d electron that really has none, as it does the metal SrVO₃, and VO₂, whose ions really pair."], "caution": "The crystal's structure or ground state is in some doubt; see the notes after the results.", "values": {"mean_charges_e": {"Mo": 2.9, "P": 3.92, "O": -1.21}, "charges_of_unlike_sites_e": {"Mo1": 2.83, "Mo2": 2.96, "O1": -0.98, "O2": -0.99, "O3": -1.45, "O4": -1.0, "O5": -1.45, "O6": -1.43, "O7": -1.43, "O8": -1.0}, "mean_basin_volumes_Å3": {"Mo": 8.8, "P": 2.8, "O": 15.3}}, "structure": {"cell": {"a": 5.272, "b": 6.573, "c": 17.362}, "sites": [["Mo", "4a", 0.2391, 0.0903, 0.0444], ["Mo", "4a", 0.2423, 0.7441, 0.8733], ["P", "4a", 0.2278, 0.4519, 0.1882], ["O", "4a", 0.0227, 0.8951, 0.099], ["O", "4a", 0.0308, 0.5557, 0.9146], ["O", "4a", 0.0351, 0.0476, 0.3195], ["O", "4a", 0.0463, 0.7251, 0.4937], ["O", "4a", 0.0646, 0.4009, 0.6634], ["O", "4a", 0.2281, 0.6057, 0.7723], ["O", "4a", 0.2402, 0.2585, 0.1388], ["O", "4a", 0.244, 0.9083, 0.9589]], "relaxed_in": "r²SCAN+U (U = 2.7 eV on Mo)", "starting_structure": "a calculated one from the Materials Project"}, "ground_state": {"method": "r²SCAN+U", "program": "our DFT code", "energy_above_hull_meV_per_atom": 22, "magnetic_order": "ferromagnetic", "kind_of_order_is_decided_in_this_method": false}, "notes_on_the_results": {"notes": ["The basins leave out 5% of the cell, where the density is under 0.001 electrons per bohr³.", "The remaining notes are on the crystal's structure and ground state.", "The crystal's relaxation began in space group P2_1 with 44 atoms in the primitive cell, and ended within 0.03 Å of the higher symmetry of space group P2_12_12_1.", "The magnetic order is undecided, since the lowest states are too close to rank with confidence.", "The ground state's Fermi level lies about 1.1 eV above a gap of about 0.4 eV, with 4 electrons between them for every 44 atoms.", "The crystal comes out as a metal with its U, which suits insulators: a U favours moments, and an order of charges or orbitals that would open a gap can be missed."]}, "run_times": {"this_property": ["Our DFT code, r²SCAN+U single point with Bader charges (44 atoms, 168 k-points, spin-polarised): 6.2 min on 16 vCPUs (AMD EPYC)."]}}